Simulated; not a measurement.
{"formula": "NaSrVF6", "space_group": "P312", "property": "orbital make-up of the electronic states", "method": {"name": "r²SCAN+U (U = 1 eV on V), with Löwdin's projections of the states", "program": "our DFT code", "known_error": "In our tests on eleven compounds of Cr to Ni, VASP's U, which acts on other orbitals than our DFT code's, gave the d states 1 to 9 points more of the valence edge, in one made the lowest empty state another band's, and moved the d states' centre up by up to 0.4 eV and the anion's p down by up to 0.6 in the five where those were compared, while another choice of orbitals often changes a share by 10 to 60% of itself."}, "notes": ["Our DFT code projects the states on free atoms' orbitals, made orthogonal by Löwdin's method, and our own script averages over energy, so counts and shares are approximate.", "A shell's centre is the mean energy of the middle 80% of its filled states, over all its element's atoms, and its marks are the means around their 10% and 90% points. Its count includes its share of the bonds, so a formally empty shell has one too.", "What a shell has below the lowest energy that is counted, as in the 2s bands of N, O and F, is left out, so its count can be short.", "Energies are from the valence-band top, and states are counted down to −12 eV. A shell may have gaps between its marks, so its centre is a mean and needn't be a level. Weight in a distant band can pull a mark far out, and the centre too.", "The U lowers the filled states of the shell that it acts on and raises the empty ones, so these figures depend on its size.", "The shares of the highest filled and the lowest empty state are means over any states that are degenerate with them. Those within 0.3 eV can differ, since a flatter band nearby can outweigh that state.", "The rest of the states lies in shells that aren't named, such as most elements' outer s, or in no orbital, as between the atoms. Most metals' empty p shells aren't projected on, so their neighbours' counts and shares take in part of that weight.", "The empty d shell of Sr is projected on for the shares, and not for the counts.", "The d shell of Sr is wide enough to take in part of the neighbours' states, so its weight in the filled states can be too high.", "The remaining notes are on the crystal's structure and ground state.", "In our tests on five chlorides and bromides, the gap in r²SCAN with a U was up to 1.5 eV too narrow. We have tested no fluoride, whose gap may be several eV too narrow.", "r²SCAN+U can choose the wrong magnetic order, or give one to a crystal that really has none."], "caution": "The crystal's structure or ground state is in some doubt; see the notes after the results.", "values": {"filled_shells": {"V 3d": {"electrons_per_atom": 2.9, "centre_eV": -2.35, "lower_mark_eV": -5.7, "upper_mark_eV": 0.0}, "F 2p": {"electrons_per_atom": 5.7, "centre_eV": -4.56, "lower_mark_eV": -5.6, "upper_mark_eV": -3.6}}, "shares_within_0.3_eV_of_the_valence_band_top_percent": {"V 3d": 80, "F 2p": 17, "Sr 4d": 1, "the rest": 1}, "shares_within_0.3_eV_of_the_conduction_band_bottom_percent": {"V 3d": 89, "F 2p": 10, "Sr 4d": 1, "the rest": 1}, "shares_of_the_highest_filled_state_percent": {"V 3d": 79, "F 2p": 20, "the rest": 1}, "shares_of_the_lowest_empty_state_percent": {"V 3d": 89, "F 2p": 8, "Sr 4d": 2, "the rest": 1}, "other_spins_edge_below_the_valence_band_top_eV": 3.53, "other_spins_edge_above_the_conduction_band_bottom_eV": 1.24, "top_and_bottom_have_opposite_spins": false}, "structure": {"cell": {"a": 5.518, "c": 5.075}, "sites": [["Na", "1a", 0, 0, 0], ["Sr", "1d", "1/3", "2/3", 0.5], ["V", "1e", "2/3", "1/3", 0], ["F", "6l", 0.3742, 0.0428, 0.7831]], "relaxed_in": "r²SCAN+U (U = 1 eV on V)", "starting_structure": "a calculated one from the Alexandria database"}, "ground_state": {"method": "r²SCAN+U", "program": "our DFT code", "energy_above_hull_meV_per_atom": 22, "magnetic_order": "ferromagnetic", "kind_of_order_is_decided_in_this_method": false}, "notes_on_the_results": {"notes": ["The remaining notes are on the crystal's structure and ground state.", "Another structure of this formula, one from the Materials Project in space group P2_12_12_1, lies 13 meV per atom below the crystal.", "The magnetic order is undecided, since the lowest states are too close to rank with confidence.", "The gap depends on the order: in r²SCAN+U and on the same k-points, another state, with opposed spins and no net moment, has a gap that is 0.05 eV wider.", "The electrons with a U may settle in several states, and this is the lowest that a search found in this cell."]}, "run_times": {"this_property": ["Our DFT code, r²SCAN+U single point with density of states, 2 runs (9 atoms, 180 k-points, 1,584-point k-mesh for the density of states, spin-polarised): 35 to 45 s each on 16 vCPUs (Intel Xeon).", "Of these, the runs added for the analysis of the shells (methods run: r²SCAN+U) used 12 vCPU-minutes.", "Of these, the runs added for the analysis of the band edges (methods run: r²SCAN+U) used 9.3 vCPU-minutes.", "A calculation may also rest on runs that weren't added for it."]}}